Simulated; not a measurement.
{"formula": "K2Cd3F8", "space_group": "C2/m", "property": "band gap", "method": {"name": "HSE06, without phonons or spin–orbit coupling, but for the values that name the coupling", "program": "dft"}, "notes": ["Coordinates of k are in the reciprocal axes of the conventional cell."], "values": {"band_gap_eV": 5.83, "gap_type": "indirect", "valence_top_at": "zone-boundary point k = (0, 0, 0.5)", "conduction_bottom_at": "Γ", "least_direct_gap_eV": 5.98, "least_direct_gap_at": "Γ", "band_gap_with_spin_orbit_eV": 5.82}, "structure": {"cell": {"a": 12.479, "b": 6.945, "c": 5.831, "beta": 110.7}, "sites": [["K", "4i", 0.2792, 0, 0.8418], ["Cd", "2a", 0, 0, 0], ["Cd", "4h", 0, 0.259, 0.5], ["F", "4i", 0.0954, 0, 0.4132], ["F", "4i", 0.3947, 0, 0.5481], ["F", "8j", 0.1047, 0.2156, 0.8922]], "relaxed_in": "r²SCAN", "starting_structure": "a calculated one from the Alexandria database"}, "ground_state": {"method": "r²SCAN", "program": "dft", "energy_above_hull_meV_per_atom": 41, "band_gap_eV": 4.47, "magnetic_order": "none"}, "notes_on_the_results": {"notes": ["The gap with spin–orbit coupling is HSE06's, less the 0.01 eV that the coupling takes from the gap in r²SCAN on this structure."], "on_the_method": {"known_error": "In our tests on ten ionic halides to which it gave 4 to 6 eV, HSE06 was 1.1 to 2.6 eV narrower than the measured band gap."}}, "run_times": {"this_property": ["HSE06 single point with band energies (13 atoms, 30 k-points, bands at 4 k-points): 25 s on 16 vCPUs (Intel Xeon).", "r²SCAN+SOC single point with band energies (13 atoms, 48 k-points, with a search for the band edges over many further k-points): 18 s on 16 vCPUs (Intel Xeon).", "Together these used 11 vCPU-minutes.", "Of these, the runs added for a study of the band edges with spin–orbit coupling (methods run: r²SCAN+SOC) used 4.8 vCPU-minutes.", "A calculation may also rest on runs that weren't added for it."]}}